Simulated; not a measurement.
{"formula": "LaNb2N3", "space_group": "Immm", "property": "band gap", "method": {"name": "HSE06, without phonons or spin–orbit coupling", "program": "dft", "known_error": "In our tests HSE06 closed several narrow gaps, of up to 0.3 eV, and an optical one of 0.75 eV. A zero can also be false where the real crystal has a lower symmetry."}, "notes": ["The calculation keeps the crystal's symmetry, so it could miss a gap that needs orbitals or charges to order, or atoms to pair."], "structure": {"cell": {"a": 3.337, "b": 4.274, "c": 11.083}, "sites": [["La", "2a", 0, 0, 0], ["Nb", "4i", 0, 0, 0.312], ["N", "2c", 0.5, 0.5, 0], ["N", "4j", 0.5, 0, 0.1833]], "relaxed_in": "r²SCAN", "starting_structure": "a calculated one from the Alexandria database"}, "values": {"band_gap_eV": 0.0}, "ground_state": {"method": "r²SCAN", "program": "dft", "energy_above_hull_meV_per_atom": 23, "band_gap_eV": 0.0, "magnetic_order": "none"}, "run_times": {"this_property": ["HSE06 single point with band energies (6 atoms, 243 k-points, bands at 7 k-points): 13 s on 16 vCPUs (AMD EPYC).", "HSE06 single point (6 atoms, 243 k-points): 11 s on 16 vCPUs (AMD EPYC).", "Together these used 6.4 vCPU-minutes."]}}